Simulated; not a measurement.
{"formula": "La2Au2Bi", "space_group": "P4/mbm", "property": "plasma frequency and Fermi velocity", "method": {"name": "r²SCAN+rVV10", "program": "The DFT code and BoltzTraP2 26.3.1", "known_error": "In our tests on 28 metals, its plasma frequencies missed the measured ones by 13% in the median and were mostly too high, most of all in the magnets Fe and FeSn, at 1.7 and 2.6 times the measured."}, "notes": ["BoltzTraP2 interpolated the bands from 210 irreducible k-points. The sums over the Fermi surface are at 300 K, without spin–orbit coupling. The plasma frequency is Drude's, unscreened. All electrons are taken to have one mean free path λ, which isn't calculated. Correlations that make electrons heavier are left out."], "structure": {"cell": {"a": 8.055, "c": 4.179}, "sites": [["La", "4g", 0.1747, 0.6747, 0], ["Au", "4h", 0.377, 0.877, 0.5], ["Bi", "2b", 0, 0, 0.5]], "relaxed_in": "r²SCAN+rVV10", "starting_structure": "a calculated one from the Open Quantum Materials Database"}, "values": {"plasma_frequency_eV": 3.43, "rms_fermi_velocity_1e5_m_per_s": 5.28, "resistivity_times_mean_free_path_1e-16_ohm_m2": 23.0, "lowest_plasma_frequency_eV": 3.29, "highest_plasma_frequency_eV": 3.7, "resistivity_times_mean_free_path_along_best_axis_1e-16_ohm_m2": 19.2, "resistivity_times_mean_free_path_along_worst_axis_1e-16_ohm_m2": 25.5}, "ground_state": {"method": "r²SCAN+rVV10", "program": "dft", "energy_above_hull_meV_per_atom": 89, "magnetic_order": "none"}, "notes_on_the_results": {"notes": ["The plasma frequency is 3.29 eV in the ab plane and 3.70 along c, with a root mean square of 3.43. On their own k-mesh, these sums have 0.44 states per eV and atom at the Fermi level.", "The resistivity times λ is 25.5 × 10⁻¹⁶ Ω m² in the ab plane and 19.2 along c, with a harmonic mean of 23.0."]}, "run_times": {"this_property": ["r²SCAN+rVV10 single point with band energies, 5 runs (10 atoms, 160 k-points): from 12 s (bands at 90 k-points) to 27 s (bands at 320 k-points) on 16 vCPUs (AMD EPYC), summing to 92 s.", "BoltzTraP2, band interpolation and Boltzmann transport, 3 runs (10 atoms, 7 bands): from 4 s (210 irreducible k-points) to 6 s (42 irreducible k-points) on 4 vCPUs (Intel Xeon), summing to 15 s.", "Together these used 26 vCPU-minutes."]}}